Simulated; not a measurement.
{"formula": "LaZrSb", "space_group": "P4/nmm", "property": "electric field gradients and quadrupole couplings", "method": {"name": "r²SCAN+rVV10", "program": "dft", "known_error": "In our tests on 74 crystals, none a known magnet or with a U, 83 quadrupole couplings lay typically 10% from the measured ones, but small ones can be far off, and in four salts with nearly degenerate d orbitals Fe's Mössbauer splittings were mostly 1.6 to 3 times too large."}, "notes": ["The gradients are for atoms at rest. Vzz is the tensor's principal value of largest size. A coupling is the size of eQVzz/h, for the isotope's tabulated quadrupole moment Q (Stone, IAEA, INDC(NDS)-0833, 2021).", "Spin–orbit coupling is left out, which can move the gradients at and beside Sb. In our tests it moved some heavy elements' by next to nothing, and Bi's in Bi₂Se₃ by over half.", "The gradients are those of the magnetic state, whose order, uneven filling of the orbitals or slight distortion can give a site a gradient or an asymmetry that the structure's symmetry forbids. Where it makes a site's atoms differ, the largest is given. An NQR line leaves out the hyperfine field of that order, which would split it.", "The remaining notes are on the crystal's structure and ground state.", "r²SCAN+rVV10 can give a metal moments that are too large, or that the real one lacks, and can choose the wrong order."], "caution": "Some of these results are doubtful; see the notes after them.", "values": {"sites": {"La": {"Vzz_1e21_V_per_m2": -3.74, "asymmetry": 0.0, "isotope": "139La", "quadrupole_coupling_size_MHz": 18.6, "highest_NQR_line_MHz": 3.99}, "Zr": {"Vzz_1e21_V_per_m2": 2.14, "asymmetry": 0.0, "isotope": "91Zr", "quadrupole_coupling_size_MHz": 9.09, "highest_NQR_line_MHz": 2.73}, "Sb": {"Vzz_1e21_V_per_m2": 1.26, "asymmetry": 0.0, "Vzz_axis": "along c", "isotope": "121Sb", "quadrupole_coupling_size_MHz": 16.5, "highest_NQR_line_MHz": 4.95}}}, "structure": {"origin_choice": 2, "cell": {"a": 4.394, "c": 8.727}, "sites": [["La", "2c", 0.25, 0.25, 0.3567], ["Zr", "2a", 0.75, 0.25, 0], ["Sb", "2c", 0.25, 0.25, 0.7601]], "relaxed_in": "r²SCAN+rVV10", "starting_structure": "a calculated one from the Alexandria database"}, "ground_state": {"method": "r²SCAN+rVV10", "program": "dft", "energy_above_hull_meV_per_atom": 34, "magnetic_order": "ferromagnetic", "kind_of_order_is_decided_in_this_method": false}, "notes_on_the_results": {"notes": ["By Löwdin's projections, Sb's p orbital along the axis of Vzz holds 1.28 electrons, and the two across it 1.25 each on average. These counts move charge from anions to cations, so they compare only between sites with like neighbours, and to about 0.03 electron. In our tests an imbalance of under 0.2 electron followed the gradient poorly.", "At La and Zr, a coarser mesh of k-points may change the gradient by up to a quarter, or by 0.04 × 10²¹ V/m² where it is small.", "The remaining notes are on the crystal's structure and ground state.", "The magnetic order is undecided, since the lowest states are too close to rank with confidence."]}, "run_times": {"this_property": ["r²SCAN+rVV10 single point with electric field gradients, 2 runs (6 atoms, spin-polarised): 39 s (1,152 k-points) and 52 s (2,366 k-points) on 16 vCPUs (AMD EPYC).", "r²SCAN+rVV10 single point (6 atoms, 512 k-points, spin-polarised): 70 s on 4 vCPUs (AMD EPYC).", "Together these used 29 vCPU-minutes."]}}